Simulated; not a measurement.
{"material": "Au₃Cu on AlGaN₂(10-10)", "family": "contacts to nitride semiconductors", "design": {"semiconductor": "AlGaN2", "face": "(10-10)", "contact": "Au3Cu"}, "name": "Au₃Cu on AlGaN₂(10-10)", "semiconductor": "AlGaN2", "semiconductor_face": "(10-10)", "contact": "Au3Cu", "contact_structure": "relaxed from COD 1510492", "contact_space_group": "Pm-3m", "spin": "none, so any magnetic order is left out", "terminating_element": null, "segregated_element": null, "method": "Periodic cells of alternating semiconductor and contact, each with two interfaces and its own orientation of the contact, which takes the strain. The learned potential PET-MAD chose each cell's endings and arrangement. Our DFT code then relaxed all but the semiconductor's middle in r²SCAN (PAW, 480 eV). A barrier joins r²SCAN's Fermi level to the bulk's HSE06 band edges through the electrostatic potential in that middle, with spin–orbit coupling in the valence edge. It is the named face's, and the interface energy is the mean of that face's and the opposite one's. The interface energy is against the bulk semiconductor and the strained contact, whose strain energy is the learned potential's, at the chemical potentials given, which are in the middle of any range that is left free, and against the pure element for any added atoms. That with no reservoir has each cell at the potentials that favour it least, of those that the two crystals allow with the difference between the two mixed elements held as given. A relaxation has settled once its forces are under 0.12 eV/Å and the next step promises under 0.03 eV, or once they are under 0.35 eV/Å and two steps have gained under 0.03 eV.", "check_against_measurements": {"summary": "This method failed its comparison with measurements on such contacts. Against published electron barriers of 13 contacts on GaN and AlN, it was 1.16 eV off (root mean square), though studies of n-type and p-type layers differ by more than that among themselves. Within one study, the difference between two contacts was 1.00 eV off, which is worse than the 0.42 eV of predicting none. AlGaN₂, BN, most compounds and interface energies are unchecked. That comparison came before the search was made to favour stoichiometric faces, and a rerun of most of its cases was still worse than predicting none. The calculated gaps of GaN and AlN are 3.15 and 5.61 eV, against a measured 3.43 (Liu et al., MRS Proceedings) and 6.02 (Physical Review B 82, 075208, 2010). So these values are this method's, and aren't known to be a real contact's.", "properties": {}}, "notes": ["with one cell, the barrier is that of the arrangement found, and another search could give a different one", "this face is nonpolar, but the ordered crystal's two sides differ, so the barrier is one side's, and is rough, as the potential's slope in the semiconductor's middle is followed in a straight line to the face", "every interface is clean and at 0 K; the search lets the outer 3 to 4 Å of each crystal mix, which for a reactive metal can take up most or all of the contact, as that may be only 11 Å thick", "the search is short and can miss the lowest arrangement, and the barriers have no image lowering or band bending", "the k-mesh is shifted to leave out the zone's centre, so states at a band's very edge aren't sampled; a negative barrier means that the Fermi level lies in the band, and its size is rough", "VASP supplied the band edges' small steps from the k-mesh to the true extrema, and the spin–orbit shift", "the two mixed elements' chemical potentials differ as the energies of formation of AlN and GaN do, or as nearly as the contact allows", "in choosing the cells, any more or less N than a stoichiometric face has was priced at whichever end of the semiconductor's range of chemical potentials favours it least", "AlGaN₂ is an ordered crystal, which stands for the alloy with equal parts"], "electron_barrier_eV": 2.14, "hole_barrier_eV": 2.05, "hse06_band_gap_eV": 4.18, "interface_energy_J_per_m2": 1.68, "interface_energy_with_no_reservoir_J_per_m2": 1.69, "values_are": "means over the cells", "cells_without_a_result": 0, "barrier_standard_error_eV": 0.27, "barrier_standard_error_is": "from the 0.27 eV by which such a contact's cells usually scatter", "chemical_potentials_against_the_elements_eV": {"Al": -2.6, "Ga": -0.65, "N": -0.65, "Au": -0.01, "Cu": -0.05}, "cells": [{"contact_face": "(100)", "contact_strains_percent": [6.3, -6.2], "area_angstrom2": 64.1, "formula": "Al36Au43Cu13Ga36N72", "electron_barrier_eV": 2.14, "hole_barrier_eV": 2.05, "interface_energy_J_per_m2": 1.68, "rough_electron_barrier_at_the_opposite_face_eV": 2.06, "k_mesh": [4, 4, 1], "largest_force_eV_per_angstrom": 0.076, "relaxation_settled": true, "thickest_mixed_layer_angstrom": 0.0, "contact_atoms": 56, "contact_atoms_over_3.6_angstrom_from_the_semiconductors": 40, "structure_from_the_learned_potential": {"lattice_angstrom": [[3.145, 5.098, 0.0], [-9.436, 5.098, 0.0], [-0.89, 3.694, 39.283]], "species": ["Cu", "Cu", "Cu", "Cu", "Au", "Au", "Au", "Au", "Au", "Au", "Au", "Au", "Au", "Au", "Au", "Cu", "N", "N", "Al", "N", "Al", "N", "Al", "Al", "Ga", "Ga", "Ga", "Ga", "N", "N", "N", "N", "N", "Al", "N", "N", "Al", "Al", "N", "Al", "N", "N", "N", "N", "Ga", "Ga", "Ga", "Ga", "Al", "N", "Al", "N", "Al", "N", "Al", "N", "Ga", "N", "Ga", "N", "Ga", "N", "Ga", "N", "Al", "N", "Al", "N", "Al", "N", "Al", "N", "Ga", "N", "Ga", "N", "Ga", "N", "Ga", "N", "Al", "N", "Al", "N", "Al", "N", "Al", "N", "Ga", "N", "Ga", "N", "Ga", "N", "Ga", "N", "Al", "N", "Al", "N", "Al", "N", "Al", "N", "Ga", "N", "Ga", "N", "Ga", "N", "Ga", "N", "Al", "N", "Al", "N", "Al", "N", "Al", "N", "Ga", "N", "Ga", "N", "Ga", "N", "Ga", "N", "Al", "Al", "Al", "Al", "N", "N", "N", "N", "N", "N", "N", "N", "Ga", "Ga", "Ga", "Ga", "Al", "Al", "Al", "N", "Al", "N", "N", "N", "N", "N", "N", "N", "Ga", "Ga", "Ga", "Ga", "Au", "Au", "Au", "Au", "Au", "Au", "Au", "Au", "Au", "Au", "Au", "Au", "Cu", "Cu", "Cu", "Cu", "Au", "Au", "Au", "Au", "Au", "Au", "Au", "Au", "Cu", "Au", "Cu", "Au", "Cu", "Au", "Cu", "Au", "Au", "Au", "Au", "Au", "Au", "Au", "Au", "Au"], "cartesian_positions_angstrom": [[-6.07, 5.632, -15.817], [2.6, 4.269, -15.776], [-2.151, 6.953, -15.69], [-1.439, 2.996, -15.578], [1.102, 1.971, -15.551], [-4.49, 8.079, -15.518], [0.179, 5.558, -15.466], [-3.88, 4.06, -15.421], [-2.106, 5.346, -13.686], [-0.726, 0.739, -13.687], [-7.495, 5.133, -13.666], [-4.812, 5.82, -13.507], [-6.54, 8.033, -13.51], [0.043, 3.563, -13.473], [-3.155, 2.128, -13.293], [-3.053, 7.874, -13.291], [-3.137, 8.301, -11.368], [-3.152, 3.193, -11.353], [-3.159, 5.054, -11.297], [-6.294, 8.327, -11.304], [-6.289, 5.052, -11.282], [0.009, 3.284, -11.273], [-6.285, 10.172, -11.268], [-0.008, 5.13, -11.239], [-4.708, 7.642, -10.492], [-7.86, 7.654, -10.466], [-1.566, 2.572, -10.472], [-1.587, 7.649, -10.465], [-7.857, 5.698, -10.44], [-4.72, 5.68, -10.433], [1.583, 5.716, -10.433], [-1.598, 5.693, -10.424], [-4.715, 8.301, -8.648], [-7.86, 5.095, -8.602], [-4.72, 3.207, -8.633], [1.572, 3.209, -8.628], [1.576, 5.098, -8.598], [-4.718, 5.096, -8.595], [-1.575, 3.209, -8.63], [-1.579, 5.096, -8.592], [-0.001, 5.68, -7.719], [0.003, 0.582, -7.718], [-6.291, 5.68, -7.717], [-3.149, 5.68, -7.712], [-6.287, 7.648, -7.725], [-3.149, 7.647, -7.722], [0.0, 2.55, -7.719], [-3.146, 2.548, -7.721], [-3.146, 5.105, -5.892], [-3.146, 3.21, -5.904], [0.001, 5.105, -5.895], [-0.001, 3.211, -5.903], [-6.29, 5.106, -5.895], [-3.146, 8.309, -5.906], [0.001, 0.007, -5.895], [-6.29, 8.307, -5.907], [-4.718, 2.55, -4.994], [-1.573, 5.681, -4.994], [-1.573, 2.55, -4.994], [1.573, 5.681, -4.994], [-4.718, 7.647, -4.994], [-4.718, 5.681, -4.994], [1.573, 2.55, -4.994], [-7.864, 5.681, -4.994], [-1.573, 5.109, -3.178], [-1.573, 3.217, -3.178], [1.573, 5.109, -3.178], [1.573, 3.217, -3.178], [-4.718, 5.109, -3.178], [-4.718, 3.217, -3.178], [-7.864, 5.109, -3.178], [-4.718, 8.314, -3.178], [-3.145, 2.55, -2.27], [0.0, 5.681, -2.27], [0.0, 2.55, -2.27], [0.0, 0.584, -2.27], [-3.145, 7.647, -2.27], [-3.145, 5.681, -2.27], [-6.291, 7.647, -2.27], [-6.291, 5.681, -2.27], [0.0, 5.109, -0.454], [0.0, 3.217, -0.454], [0.0, 0.012, -0.454], [-6.291, 8.314, -0.454], [-3.145, 5.109, -0.454], [-3.145, 3.217, -0.454], [-6.291, 5.109, -0.454], [-3.145, 8.314, -0.454], [-1.573, 2.55, 0.454], [1.573, 5.681, 0.454], [1.573, 2.55, 0.454], [-7.864, 5.681, 0.454], [-4.718, 2.55, 0.454], [-1.573, 5.681, 0.454], [-4.718, 7.647, 0.454], [-4.718, 5.681, 0.454], [1.573, 5.109, 2.27], [1.573, 3.217, 2.27], [-7.864, 5.109, 2.27], [-4.718, 8.314, 2.27], [-1.573, 5.109, 2.27], [-1.573, 3.217, 2.27], [-4.718, 5.109, 2.27], [-4.718, 3.217, 2.27], [0.0, 2.55, 3.178], [0.0, 0.584, 3.178], [-6.291, 7.647, 3.178], [-6.291, 5.681, 3.178], [-3.145, 2.55, 3.178], [0.0, 5.681, 3.178], [-3.145, 7.647, 3.178], [-3.145, 5.681, 3.178], [0.0, 0.012, 4.994], [-6.291, 8.314, 4.994], [-6.291, 5.109, 4.994], [-3.145, 8.314, 4.994], [0.0, 5.109, 4.994], [0.0, 3.217, 4.994], [-3.145, 5.109, 4.994], [-3.145, 3.217, 4.994], [1.572, 2.552, 5.899], [-7.864, 5.686, 5.896], [-4.718, 7.65, 5.9], [-4.719, 5.687, 5.895], [-1.572, 2.553, 5.902], [1.572, 5.687, 5.899], [-4.717, 2.551, 5.9], [-1.572, 5.685, 5.899], [-7.863, 5.114, 7.707], [-4.717, 5.118, 7.707], [1.571, 5.118, 7.712], [-1.569, 5.116, 7.714], [1.57, 3.222, 7.721], [-4.714, 3.221, 7.723], [-4.72, 8.316, 7.727], [-1.571, 3.219, 7.73], [-6.292, 5.69, 8.602], [0.003, 0.59, 8.604], [-3.145, 5.69, 8.602], [0.0, 5.688, 8.621], [-3.141, 7.646, 8.612], [-6.298, 7.644, 8.614], [0.004, 2.546, 8.619], [-3.144, 2.549, 8.622], [-6.302, 10.211, 10.424], [-6.281, 5.142, 10.432], [-3.144, 5.141, 10.434], [-3.123, 8.357, 10.45], [0.005, 5.12, 10.457], [-6.325, 8.328, 10.458], [-3.147, 3.256, 10.468], [0.013, 3.233, 10.47], [-4.714, 5.793, 11.198], [1.582, 5.738, 11.226], [-1.576, 5.726, 11.24], [-7.869, 5.677, 11.26], [-4.717, 7.696, 11.281], [-1.565, 7.629, 11.314], [-1.573, 2.539, 11.312], [-7.874, 7.594, 11.361], [-7.874, 4.59, 13.238], [1.86, 5.3, 13.426], [-4.714, 5.882, 13.421], [-1.854, 5.388, 13.473], [-0.132, 3.186, 13.583], [-2.855, 2.536, 13.712], [-5.54, 3.146, 13.721], [-6.86, 7.647, 13.791], [0.704, 1.33, 15.466], [-4.623, 7.983, 15.458], [-3.706, 4.432, 15.577], [0.071, 5.436, 15.6], [-6.256, 5.4, 15.549], [2.416, 4.213, 15.775], [-2.234, 6.699, 15.8], [-1.442, 2.98, 15.865], [-1.094, 0.973, 17.694], [-8.173, 4.75, 17.618], [-6.625, 7.294, 17.532], [-4.22, 6.172, 17.66], [-5.766, 3.602, 17.57], [-3.401, 2.356, 17.622], [-1.834, 4.901, 17.749], [0.483, 3.502, 17.619], [2.445, 4.118, 19.624], [0.926, 1.621, 19.637], [-6.2, 5.422, 19.644], [-4.6, 8.02, 19.672], [-2.228, 6.814, 19.692], [-3.838, 4.235, 19.672], [-1.441, 2.965, 19.668], [0.108, 5.487, 19.671], [-1.042, 1.034, 21.571], [-8.154, 4.773, 21.725], [-6.588, 7.333, 21.633], [-4.2, 6.083, 21.713], [-5.804, 3.53, 21.75], [-3.413, 2.348, 21.664], [-1.82, 4.871, 21.732], [0.522, 3.576, 21.706]]}, "structure_relaxed_in_r2scan": {"lattice_angstrom": [[3.145, 5.098, 0.0], [-9.436, 5.098, 0.0], [-0.916, 3.637, 39.228]], "species": ["Cu", "Cu", "Cu", "Cu", "Au", "Au", "Au", "Au", "Au", "Au", "Au", "Au", "Au", "Au", "Au", "Cu", "N", "N", "Al", "N", "Al", "N", "Al", "Al", "Ga", "Ga", "Ga", "Ga", "N", "N", "N", "N", "N", "Al", "N", "N", "Al", "Al", "N", "Al", "N", "N", "N", "N", "Ga", "Ga", "Ga", "Ga", "Al", "N", "Al", "N", "Al", "N", "Al", "N", "Ga", "N", "Ga", "N", "Ga", "N", "Ga", "N", "Al", "N", "Al", "N", "Al", "N", "Al", "N", "Ga", "N", "Ga", "N", "Ga", "N", "Ga", "N", "Al", "N", "Al", "N", "Al", "N", "Al", "N", "Ga", "N", "Ga", "N", "Ga", "N", "Ga", "N", "Al", "N", "Al", "N", "Al", "N", "Al", "N", "Ga", "N", "Ga", "N", "Ga", "N", "Ga", "N", "Al", "N", "Al", "N", "Al", "N", "Al", "N", "Ga", "N", "Ga", "N", "Ga", "N", "Ga", "N", "Al", "Al", "Al", "Al", "N", "N", "N", "N", "N", "N", "N", "N", "Ga", "Ga", "Ga", "Ga", "Al", "Al", "Al", "N", "Al", "N", "N", "N", "N", "N", "N", "N", "Ga", "Ga", "Ga", "Ga", "Au", "Au", "Au", "Au", "Au", "Au", "Au", "Au", "Au", "Au", "Au", "Au", "Cu", "Cu", "Cu", "Cu", "Au", "Au", "Au", "Au", "Au", "Au", "Au", "Au", "Cu", "Au", "Cu", "Au", "Cu", "Au", "Cu", "Au", "Au", "Au", "Au", "Au", "Au", "Au", "Au", "Au"], "cartesian_positions_angstrom": [[-6.047, 5.641, -15.832], [2.639, 4.29, -15.795], [-2.162, 6.962, -15.697], [-1.443, 2.968, -15.548], [1.127, 2.018, -15.558], [-4.474, 8.123, -15.509], [0.188, 5.564, -15.422], [-3.898, 4.033, -15.346], [-2.085, 5.368, -13.675], [-0.725, 0.74, -13.686], [-7.465, 5.218, -13.682], [-4.786, 5.887, -13.524], [-6.483, 8.13, -13.5], [0.012, 3.491, -13.454], [-3.135, 2.154, -13.266], [-3.048, 7.944, -13.292], [-3.135, 8.303, -11.356], [-3.157, 3.186, -11.324], [-3.159, 5.047, -11.316], [-6.294, 8.336, -11.287], [-6.288, 5.054, -11.304], [0.01, 3.305, -11.258], [-6.285, 10.178, -11.282], [-0.009, 5.146, -11.241], [-4.709, 7.64, -10.497], [-7.862, 7.66, -10.47], [-1.562, 2.581, -10.464], [-1.593, 7.647, -10.456], [-7.858, 5.7, -10.444], [-4.72, 5.674, -10.435], [1.586, 5.722, -10.426], [-1.604, 5.691, -10.415], [-4.714, 8.301, -8.646], [-7.861, 5.096, -8.614], [-4.721, 3.207, -8.621], [1.573, 3.209, -8.623], [1.576, 5.1, -8.604], [-4.72, 5.096, -8.603], [-1.574, 3.209, -8.617], [-1.581, 5.097, -8.595], [-0.001, 5.68, -7.716], [0.004, 0.582, -7.717], [-6.293, 5.68, -7.717], [-3.152, 5.68, -7.709], [-6.287, 7.646, -7.729], [-3.151, 7.645, -7.72], [0.002, 2.548, -7.719], [-3.147, 2.546, -7.718], [-3.147, 5.104, -5.893], [-3.146, 3.21, -5.901], [0.0, 5.104, -5.895], [0.0, 3.21, -5.901], [-6.292, 5.106, -5.897], [-3.146, 8.309, -5.903], [0.001, 0.006, -5.897], [-6.289, 8.306, -5.907], [-4.718, 2.55, -4.994], [-1.573, 5.681, -4.994], [-1.573, 2.55, -4.994], [1.573, 5.681, -4.994], [-4.718, 7.647, -4.994], [-4.718, 5.681, -4.994], [1.573, 2.55, -4.994], [-7.864, 5.681, -4.994], [-1.573, 5.109, -3.178], [-1.573, 3.217, -3.178], [1.573, 5.109, -3.178], [1.573, 3.217, -3.178], [-4.718, 5.109, -3.178], [-4.718, 3.217, -3.178], [-7.864, 5.109, -3.178], [-4.718, 8.314, -3.178], [-3.145, 2.55, -2.27], [0.0, 5.681, -2.27], [0.0, 2.55, -2.27], [0.0, 0.584, -2.27], [-3.145, 7.647, -2.27], [-3.145, 5.681, -2.27], [-6.291, 7.647, -2.27], [-6.291, 5.681, -2.27], [0.0, 5.109, -0.454], [0.0, 3.217, -0.454], [0.0, 0.012, -0.454], [-6.291, 8.314, -0.454], [-3.145, 5.109, -0.454], [-3.145, 3.217, -0.454], [-6.291, 5.109, -0.454], [-3.145, 8.314, -0.454], [-1.573, 2.55, 0.454], [1.573, 5.681, 0.454], [1.573, 2.55, 0.454], [-7.864, 5.681, 0.454], [-4.718, 2.55, 0.454], [-1.573, 5.681, 0.454], [-4.718, 7.647, 0.454], [-4.718, 5.681, 0.454], [1.573, 5.109, 2.27], [1.573, 3.217, 2.27], [-7.864, 5.109, 2.27], [-4.718, 8.314, 2.27], [-1.573, 5.109, 2.27], [-1.573, 3.217, 2.27], [-4.718, 5.109, 2.27], [-4.718, 3.217, 2.27], [0.0, 2.55, 3.178], [0.0, 0.584, 3.178], [-6.291, 7.647, 3.178], [-6.291, 5.681, 3.178], [-3.145, 2.55, 3.178], [0.0, 5.681, 3.178], [-3.145, 7.647, 3.178], [-3.145, 5.681, 3.178], [0.0, 0.012, 4.994], [-6.291, 8.314, 4.994], [-6.291, 5.109, 4.994], [-3.145, 8.314, 4.994], [0.0, 5.109, 4.994], [0.0, 3.217, 4.994], [-3.145, 5.109, 4.994], [-3.145, 3.217, 4.994], [1.572, 2.552, 5.9], [-7.864, 5.688, 5.892], [-4.718, 7.65, 5.902], [-4.718, 5.689, 5.891], [-1.573, 2.553, 5.904], [1.572, 5.689, 5.894], [-4.717, 2.551, 5.901], [-1.572, 5.687, 5.896], [-7.864, 5.116, 7.706], [-4.718, 5.119, 7.705], [1.568, 5.118, 7.709], [-1.571, 5.118, 7.713], [1.568, 3.222, 7.722], [-4.713, 3.222, 7.724], [-4.72, 8.318, 7.729], [-1.572, 3.22, 7.731], [-6.292, 5.695, 8.591], [-0.0, 0.593, 8.591], [-3.147, 5.696, 8.593], [0.0, 5.692, 8.611], [-3.141, 7.648, 8.617], [-6.3, 7.645, 8.619], [0.002, 2.547, 8.626], [-3.145, 2.551, 8.63], [-6.306, 10.219, 10.417], [-6.283, 5.154, 10.428], [-3.148, 5.152, 10.43], [-3.124, 8.367, 10.445], [0.003, 5.127, 10.452], [-6.333, 8.333, 10.457], [-3.145, 3.265, 10.465], [0.008, 3.236, 10.468], [-4.715, 5.816, 11.181], [1.582, 5.75, 11.211], [-1.578, 5.753, 11.204], [-7.876, 5.689, 11.231], [-4.72, 7.713, 11.29], [-1.563, 7.647, 11.329], [-1.574, 2.546, 11.335], [-7.883, 7.599, 11.377], [-7.866, 4.616, 13.221], [1.833, 5.308, 13.408], [-4.688, 5.875, 13.399], [-1.742, 5.488, 13.448], [-0.117, 3.19, 13.593], [-2.832, 2.597, 13.697], [-5.531, 3.165, 13.728], [-6.844, 7.648, 13.781], [0.705, 1.287, 15.437], [-4.614, 7.988, 15.435], [-3.69, 4.455, 15.55], [0.067, 5.444, 15.594], [-6.251, 5.37, 15.5], [2.379, 4.207, 15.769], [-2.227, 6.7, 15.808], [-1.42, 2.974, 15.866], [-1.098, 0.988, 17.666], [-8.209, 4.697, 17.601], [-6.638, 7.244, 17.486], [-4.202, 6.185, 17.625], [-5.77, 3.611, 17.573], [-3.403, 2.378, 17.6], [-1.826, 4.874, 17.732], [0.5, 3.5, 17.633], [2.434, 4.089, 19.569], [0.934, 1.571, 19.605], [-6.209, 5.392, 19.645], [-4.606, 7.979, 19.66], [-2.224, 6.806, 19.656], [-3.848, 4.252, 19.642], [-1.431, 2.944, 19.653], [0.105, 5.505, 19.63], [-1.036, 0.982, 21.524], [-8.147, 4.731, 21.693], [-6.599, 7.318, 21.596], [-4.216, 6.053, 21.715], [-5.809, 3.475, 21.743], [-3.387, 2.36, 21.616], [-1.822, 4.86, 21.671], [0.503, 3.547, 21.627]]}}], "run_times": ["structure search with the learned potential PET-MAD (200 atoms): 718 s on 16 vCPUs (AMD EPYC).", "r²SCAN relaxation in our DFT code (200 atoms): 275 s on 16 vCPUs (AMD EPYC).", "r²SCAN single point in our DFT code (200 atoms): 2,214 s on 16 vCPUs (AMD EPYC)."]}